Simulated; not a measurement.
{"formula": "Ca2MgPd5Ga2", "space_group": "P4/mbm", "property": "plasma frequency and Fermi velocity", "method": {"name": "r²SCAN", "program": "The DFT code and BoltzTraP2 26.3.1", "known_error": "In our tests on 28 metals, its plasma frequencies missed the measured ones by 13% in the median and were mostly too high, most of all in the magnets Fe and FeSn, at 1.7 and 2.6 times the measured."}, "notes": ["BoltzTraP2 interpolated the bands from 420 irreducible k-points. The sums over the Fermi surface are at 300 K, without spin–orbit coupling. The plasma frequency is Drude's, unscreened. All electrons are taken to have one mean free path λ, which isn't calculated. Correlations that make electrons heavier are left out."], "values": {"plasma_frequency_eV": 4.35, "rms_fermi_velocity_1e5_m_per_s": 6.03, "resistivity_times_mean_free_path_1e-16_ohm_m2": 17.8, "lowest_plasma_frequency_eV": 3.52, "highest_plasma_frequency_eV": 5.66, "resistivity_times_mean_free_path_along_best_axis_1e-16_ohm_m2": 11.1, "resistivity_times_mean_free_path_along_worst_axis_1e-16_ohm_m2": 25.4}, "structure": {"cell": {"a": 9.884, "c": 3.673}, "sites": [["Ca", "4g", 0.1744, 0.6744, 0], ["Mg", "2a", 0, 0, 0], ["Pd", "2c", 0, 0.5, 0.5], ["Pd", "8j", 0.067, 0.2082, 0.5], ["Ga", "4g", 0.3759, 0.8759, 0]], "relaxed_in": "r²SCAN", "starting_structure": "a calculated one from the Alexandria database"}, "ground_state": {"method": "r²SCAN", "program": "dft", "energy_above_hull_meV_per_atom": 77, "magnetic_order": "none"}, "notes_on_the_results": {"notes": ["The plasma frequency is 3.52 eV in the ab plane and 5.66 along c, with a root mean square of 4.35. On their own k-mesh, these sums have 0.36 states per eV and atom at the Fermi level.", "The resistivity times λ is 25.4 × 10⁻¹⁶ Ω m² in the ab plane and 11.1 along c, with a harmonic mean of 17.8."]}, "run_times": {"this_property": ["r²SCAN single point with band energies, 7 runs (20 atoms, 126 k-points): from 17 s (bands at 36 k-points) to 2.3 min (bands at 320 k-points) on 16 vCPUs (Intel Xeon), summing to 8.7 min.", "BoltzTraP2, band interpolation and Boltzmann transport, 4 runs (20 atoms, 10 bands): from 5 s (36 irreducible k-points) to 8 s (420 irreducible k-points) on 4 vCPUs, summing to 27 s.", "Together these used 2.4 vCPU-hours."]}}